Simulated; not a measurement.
{"formula": "Cs2RbK3F6", "space_group": "C2/m", "property": "effective masses", "method": {"name": "r²SCAN without spin–orbit coupling or phonons, as the bare bands' conductivity masses, averaged over each edge's carriers at 300 K", "program": "The DFT code and BoltzTraP2 26.3.1", "known_error": "We have no test on bands as narrow as its holes', whose masses depend strongly on the functional, and whose real carriers often hop as small polarons, while in our tests the electrons' masses of 12 semiconductors were 8% off HSE06's."}, "notes": ["A carrier's mass is the harmonic mean over directions.", "The distance to the next band is the least at one k-point, among the states within 0.1 eV of the edge.", "Values are capped at 50 mₑ. A heavier mass is only rough, and the interpolation's noise can make it far too light.", "Coordinates of k are in the reciprocal axes of the conventional cell.", "The remaining notes are on the crystal's structure and ground state.", "The gap of a halide in r²SCAN is typically 25 to 35% too narrow, by our tests."], "values": {"electron_mass_mₑ": 0.49, "electron_masses_by_direction_mₑ": {"at 20° from [10−1]": 0.53, "across that direction": 0.46}, "electron_density_of_states_mass_mₑ": 0.48, "effective_density_of_conduction_states_at_300_K_per_cm3": 8.4e+18, "conduction_bottom_at": "Γ", "distance_to_the_next_conduction_band_eV": 0.55, "hole_mass_mₑ": 13, "hole_masses_by_direction_mₑ": {"along b": 8.0, "along c": 10, "normal to the bc plane": "over 50"}, "hole_density_of_states_mass_mₑ": 21, "effective_density_of_valence_states_at_300_K_per_cm3": 2.5e+21, "valence_top_at": "zone-boundary point k = (0.5, 0.5, 0)", "distance_to_the_next_valence_band_eV": 0.0}, "structure": {"cell": {"a": 17.314, "b": 3.955, "c": 7.954, "beta": 103.66}, "sites": [["Cs", "4i", 0.3336, 0, 0.6696], ["Rb", "2a", 0, 0, 0], ["K", "2c", 0, 0, 0.5], ["K", "4i", 0.3346, 0, 0.1655], ["F", "4i", 0.1581, 0, 0.6013], ["F", "4i", 0.1688, 0, 0.0622], ["F", "4i", 0.4939, 0, 0.2536]], "relaxed_in": "r²SCAN", "starting_structure": "a calculated one from the Alexandria database"}, "ground_state": {"method": "r²SCAN", "program": "dft", "energy_above_hull_meV_per_atom": 20, "magnetic_order": "none"}, "notes_on_the_results": {"notes": ["Holes, whose edge lies at the zone-boundary point k = (0.5, 0.5, 0): 8.02 mₑ along b, 10.2 along c and 75 normal to the bc plane, with a harmonic mean of 12.7. Their density-of-states mass, with all bands and valleys, is 21.4 mₑ. Two bands meet at the edge, to within 5 meV."]}, "run_times": {"this_property": ["r²SCAN single point with band energies, 5 runs (12 atoms, 36 k-points): from 8 s (bands at 299 k-points) to 16 s (bands at 204 k-points) on 16 vCPUs, summing to 56 s.", "BoltzTraP2, band interpolation and Boltzmann transport (12 atoms, 16 bands, 532 irreducible k-points): 9 s on 4 vCPUs (AMD EPYC).", "Together these used 16 vCPU-minutes."]}}